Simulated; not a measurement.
{"formula": "CsAlSiO4", "space_group": "Pna2_1", "property": "Bader charges", "method": {"name": "r²SCAN, with Bader's analysis of the density", "program": "our DFT code", "known_error": "In our tests on over 100 crystals, our DFT code's and VASP's mean charges of an element differed by 0.01 e in the median, and by about 0.3 e at most, in perchlorates, where our DFT code's match a calculation with all the electrons."}, "notes": ["A Bader charge is not an oxidation state: in a salt it's usually smaller, and in an alloy it also counts how the atoms share the space.", "Our own script averages the atoms' charges, and gives any maximum of the density on a bond between two like atoms of a non-metal or metalloid to those atoms.", "The remaining notes are on the crystal's structure and ground state.", "The gap in r²SCAN is typically 20 to 30% too narrow, by our tests."], "structure": {"cell": {"a": 8.938, "b": 9.445, "c": 5.435}, "sites": [["Cs", "4a", 0.0007, 0.2017, 0], ["Al", "4a", 0.1833, 0.5842, -0.0087], ["Si", "4a", 0.19, 0.4154, 0.491], ["O", "4a", 0.0099, 0.4116, 0.4908], ["O", "4a", 0.2483, 1.0132, 0.7661], ["O", "4a", 0.2474, 0.7563, 0.9552], ["O", "4a", 0.2481, 0.9808, 0.2486]], "relaxed_in": "r²SCAN", "starting_structure": "a measured one from the Crystallography Open Database"}, "values": {"mean_charges_e": {"Cs": 0.89, "Al": 2.58, "Si": 3.34, "O": -1.7}, "mean_basin_volumes_Å3": {"Cs": 35.8, "Al": 3.4, "Si": 2.7, "O": 17.9}}, "ground_state": {"method": "r²SCAN", "program": "our DFT code", "energy_above_hull_meV_per_atom": 0, "magnetic_order": "none"}, "run_times": {"this_property": ["Our DFT code, r²SCAN single point with Bader charges (28 atoms, 90 k-points): 18 s on 16 vCPUs (AMD EPYC)."]}}